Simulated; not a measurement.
{"subject": "Diffusion of Mo along the coincidence interface of Ru(0001) with two sheets of graphene", "series": ["Solutes and the host's own atoms diffusing along the coincidence interface of Ru(0001) with two sheets of graphene, in which the moving element changes", "Diffusion of Mo along interfaces of Ru (hcp), in which the liner or cap changes"], "method": "Plane-wave PAW r²SCAN+rVV10, at a cutoff of 450 eV, with no spin–orbit coupling, zero-point energy, tunnelling or entropy. The periodic cell has 155 sites and one defect, 9.7 Å from its images. Its size is fixed, as are the atoms at its second interface, 15.4 Å away through the Ru and 6.3 Å on the other side. The sheets were kept from sliding as a whole. The perfect crystal's cell has 96 sites, and meshes that are about as dense. A learned potential proposed the defect's forms and the hops between them, some of several atoms at once, from 4.5 Å into the Ru, where heights are negative, to 1.0 Å beyond the interface. The guest wasn't tried on the sites of the C or inside that, where it may lie lower. An optimiser of ours then relaxed on r²SCAN+rVV10's forces the forms that might be lowest, and the forms and saddles of the lowest routes, aiming at 0.03 eV/Å, on 6 k-points and with a Gaussian smearing of 0.25 eV. Those runs had no spin. Hops in which atoms pass from site to site in a ring round the cell were left out. Each relaxed hop was traced from end to end, in steps that move no atom by more than about 1 Å, so a short one may have no points but its ends and its top. No frequencies were calculated. Each energy is a single point on 31 k-points, with a search for lower electronic states, extrapolated from a smearing of 0.15 eV. There the program solves a few k-points and interpolates to the rest, and the search's trials take a coarser mesh. The other methods are such single points on r²SCAN+rVV10's deciding structures, on 31 k-points, scaled to their own volume of Ru: rev-vdW-DF2 (390 eV, lengths × 1.0054) and RPBE+D4 (390 eV, lengths × 1.0022). Lengths, charges and moments are r²SCAN+rVV10's. A route is a chain of hops that carries Mo on without end, at least partly along the named direction, and its migration barrier is its highest point over that defect's lowest form. A guest and its vacancy or extra atom travel together, within about half the cell's width, so routes on which they part are left out. Each activation energy counts from the lowest state in its own cell, so where the interface binds the mover it can have a higher one than the crystal and still carry more. An activation energy adds the cost of forming that defect from the lowest state of Mo in the same cell, with the host's atoms taken from or given to the perfect crystal.", "known_errors": "In random cases without a gap, a second search, twice as hard and on another potential, changed the easiest direction's value by 0.03 eV on average (2% of the mean value), and by over 0.1 eV in 4 of 32, and the other direction's by 0.02 eV on average (1% of the mean value), and by over 0.1 eV in 3 of 32. In tests, mostly of metals' grain boundaries, a new search in a cell of about twice the area changed the easiest direction's value by 0.15 eV on average (8% of the mean value), and by over 0.1 eV in 7 of 12, and the other direction's by 0.13 eV on average (6% of the mean value), and by over 0.1 eV in 3 of 11. One ordered boundary or interface at 0 K isn't a real one, which is more disordered and has many routes.", "lab_check": "This sort missed its lab check, of activation energies along wires' interfaces. Differences between liners or caps were off by 0.39 eV, or 128% of their measured size. Real liners and caps are often amorphous, and ours are crystals.", "clean_interface": {"method": "r²SCAN+rVV10", "surface_cells_of_wire_and_partner": [13, 16], "angle_between_their_shortest_lattice_vectors_deg": 13.9, "wire_strain_percent": 0, "partner_principal_strains_percent": [-1.0, -1.0], "wire_thickness_A": 15.4, "partner_thickness_A": 6.3, "wire_atoms_in_a_full_layer": 13, "wire_atoms_added_at_the_interface": 0, "wires_outer_layers": [{"atoms": 13, "spacing_from_the_partners_first_layer_A": 2.46}], "pairs_across_the_interface": {"Ru-C": {"shortest_A": 2.22, "within_2.66_A": {"pairs_per_nm2": 19.5, "mean_A": 2.38}}}, "work_of_separation_J_m2": 0.72, "work_of_parting_one_layer_within_the_wire_J_m2": 6.76, "found_by": "learned potentials' searches over translations and the number of the wire's atoms, with the lowest forms relaxed in r²SCAN+rVV10. The orientation and termination were chosen, and the interface was kept sharp."}, "doubts": ["Some of these results are doubtful; see the notes after them."], "in_the_perfect_crystal": [{"defect": "Mo on a site", "searched": {"PET-MAD": {"starts": 5, "forms": 1}, "r²SCAN+rVV10": {"forms": 1}}, "forms": [{"form": "A", "Mo": {"neighbours_A": {"Ru": [2.64, 2.64, 2.64, 2.64, 2.64, 2.64, 2.71, 2.71, 2.71, 2.71, 2.71, 2.71]}, "next_atom_beyond_those_A": 3.77, "Voronoi_volume_A3": 13.6, "from_the_nearest_Ru_site_A": 0.0, "Bader_charge_e": 0.85}, "over_the_lowest_form_eV": {"r²SCAN+rVV10": 0.0}}], "lowest_form_over_the_lowest_state_of_Mo_here_eV": {"r²SCAN+rVV10": 0.0, "rev-vdW-DF2": 0.0, "RPBE+D4": 0.0}}, {"defect": "Mo in place of Ru, with one Ru vacancy", "searched": {"PET-MAD": {"starts": 40, "forms": 16, "paths": 50}, "r²SCAN+rVV10": {"forms": 14, "paths": 3, "further_tops_looked_at": 6}}, "forms": [{"form": "A", "Mo": {"neighbours_A": {"Ru": [2.64, 2.64, 2.65, 2.65, 2.66, 2.67, 2.69, 2.71, 2.71, 2.72, 2.72, 2.72]}, "next_atom_beyond_those_A": 3.75, "Voronoi_volume_A3": 13.6, "from_the_nearest_Ru_site_A": 0.03, "Bader_charge_e": 0.86}, "emptiest_Ru_site_before_it_was_emptied": {"neighbours_A": {"Ru": [2.63, 2.63, 2.63, 2.63, 2.63, 2.63, 2.7, 2.7, 2.7, 2.7, 2.7, 2.7]}, "next_atom_beyond_those_A": 3.77, "Voronoi_volume_A3": 13.4}, "nearest_atom_to_that_site_now_A": 2.58, "Mo_to_that_A": 5.01, "over_the_lowest_form_eV": {"r²SCAN+rVV10": 0.0}}, {"form": "B", "Mo": {"neighbours_A": {"Ru": [2.64, 2.64, 2.64, 2.64, 2.64, 2.65, 2.71, 2.71, 2.71, 2.71, 2.73, 2.73]}, "next_atom_beyond_those_A": 3.76, "Voronoi_volume_A3": 13.6, "from_the_nearest_Ru_site_A": 0.0, "Bader_charge_e": 0.87}, "emptiest_Ru_site_before_it_was_emptied": {"neighbours_A": {"Ru": [2.63, 2.63, 2.63, 2.63, 2.63, 2.63, 2.7, 2.7, 2.7, 2.7, 2.7, 2.7]}, "next_atom_beyond_those_A": 3.77, "Voronoi_volume_A3": 13.4}, "nearest_atom_to_that_site_now_A": 2.6, "Mo_to_that_A": 5.39, "over_the_lowest_form_eV": {"r²SCAN+rVV10": 0.01}}, {"form": "C", "Mo": {"neighbours_A": {"Ru": [2.61, 2.61, 2.62, 2.63, 2.67, 2.69, 2.69, 2.71, 2.72, 2.77, 2.77]}, "next_atom_beyond_those_A": 3.69, "Voronoi_volume_A3": 14.8, "from_the_nearest_Ru_site_A": 0.09, "Bader_charge_e": 0.84}, "emptiest_Ru_site_before_it_was_emptied": {"neighbours_A": {"Ru": [2.63, 2.63, 2.63, 2.63, 2.63, 2.63, 2.7, 2.7, 2.7, 2.7, 2.7, 2.7]}, "next_atom_beyond_those_A": 3.77, "Voronoi_volume_A3": 13.4}, "nearest_atom_to_that_site_now_A": 2.54, "Mo_to_that_A": 2.54, "over_the_lowest_form_eV": {"r²SCAN+rVV10": 0.02}}, {"form": "D", "Mo": {"neighbours_A": {"Ru": [2.64, 2.64, 2.64, 2.64, 2.64, 2.65, 2.7, 2.7, 2.71, 2.71, 2.72, 2.72]}, "next_atom_beyond_those_A": 3.76, "Voronoi_volume_A3": 13.6, "from_the_nearest_Ru_site_A": 0.01, "Bader_charge_e": 0.85}, "emptiest_Ru_site_before_it_was_emptied": {"neighbours_A": {"Ru": [2.63, 2.63, 2.63, 2.63, 2.63, 2.63, 2.7, 2.7, 2.7, 2.7, 2.7, 2.7]}, "next_atom_beyond_those_A": 3.77, "Voronoi_volume_A3": 13.4}, "nearest_atom_to_that_site_now_A": 2.6, "Mo_to_that_A": 4.68, "over_the_lowest_form_eV": {"r²SCAN+rVV10": 0.06}}, {"form": "E", "Mo": {"neighbours_A": {"Ru": [2.62, 2.62, 2.65, 2.65, 2.66, 2.67, 2.67, 2.7, 2.74, 2.75, 2.79]}, "next_atom_beyond_those_A": 3.69, "Voronoi_volume_A3": 14.7, "from_the_nearest_Ru_site_A": 0.07, "Bader_charge_e": 0.83}, "emptiest_Ru_site_before_it_was_emptied": {"neighbours_A": {"Ru": [2.63, 2.63, 2.63, 2.63, 2.63, 2.63, 2.7, 2.7, 2.7, 2.7, 2.7, 2.7]}, "next_atom_beyond_those_A": 3.77, "Voronoi_volume_A3": 13.4}, "nearest_atom_to_that_site_now_A": 2.59, "Mo_to_that_A": 2.62, "over_the_lowest_form_eV": {"r²SCAN+rVV10": 0.09}}], "lowest_form_over_the_lowest_state_of_Mo_here_eV": {"r²SCAN+rVV10": 2.99, "rev-vdW-DF2": 2.88, "RPBE+D4": 3.27}, "main_hops": [{"hop": 1, "between_forms": ["E", "E"], "atoms_that_move_A": [["Mo", 2.55]], "Mo_at_the_top": {"neighbours_A": {"Ru": [2.41, 2.44, 2.44, 2.49, 2.86, 2.86, 2.86, 2.86]}, "next_atom_beyond_those_A": 3.49, "Voronoi_volume_A3": 16.8, "Bader_charge_e": 0.86}, "top_over_its_two_ends_eV": {"r²SCAN+rVV10": [1.89, 1.89]}, "top_over_the_lowest_form_eV": {"r²SCAN+rVV10": 1.98}}, {"hop": 2, "between_forms": ["one that isn't listed", "E"], "atoms_that_move_A": [["Ru", 2.66]], "Ru_at_the_top": {"neighbours_A": {"Ru": [2.39, 2.44, 2.44, 2.53, 2.79, 2.79, 2.82, 2.82]}, "next_atom_beyond_those_A": 3.43, "Voronoi_volume_A3": 16.6, "Bader_charge_e": 0.08}, "top_over_the_lowest_form_eV": {"r²SCAN+rVV10": 2.43}}, {"hop": 3, "between_forms": ["D", "E"], "atoms_that_move_A": [["Ru", 2.65]], "Ru_at_the_top": {"neighbours_A": {"Ru": [2.38, 2.43, 2.43, 2.54, 2.8, 2.8, 2.81, 2.82]}, "next_atom_beyond_those_A": 3.45, "Voronoi_volume_A3": 16.6, "Bader_charge_e": 0.08}, "top_over_its_two_ends_eV": {"r²SCAN+rVV10": [2.42, 2.39]}, "top_over_the_lowest_form_eV": {"r²SCAN+rVV10": 2.48}}], "lowest_route_in_any_direction": {"hops_in_a_repeat": 6, "repeat_A": 2.7, "highest_hop": 3, "migration_barrier_eV": {"r²SCAN+rVV10": 2.48, "rev-vdW-DF2": 2.36, "RPBE+D4": 2.41}}}, {"defect": "Mo as an interstitial, or on a site beside an interstitial Ru atom", "not_calculated": "The learned potential put this defect's forms, and any routes that it found, over 1 eV above another's."}], "at_the_interface": [{"defect": "Mo on a site", "searched": {"PET-MAD": {"starts": 26, "forms": 10}, "r²SCAN+rVV10": {"forms": 7}}, "forms": [{"form": "A", "Mo": {"height_A": -3.26, "neighbours_A": {"Ru": [2.58, 2.58, 2.58, 2.66, 2.66, 2.66, 2.71, 2.71, 2.71, 2.71, 2.71, 2.71]}, "next_atom_beyond_those_A": 3.75, "Voronoi_volume_A3": 13.3, "from_the_nearest_Ru_site_A": 0.04, "Bader_charge_e": 0.92}, "over_the_lowest_form_eV": {"r²SCAN+rVV10": 0.0}}, {"form": "B", "Mo": {"height_A": -3.25, "neighbours_A": {"Ru": [2.56, 2.56, 2.61, 2.66, 2.67, 2.67, 2.7, 2.71, 2.71, 2.71, 2.71, 2.71]}, "next_atom_beyond_those_A": 3.71, "Voronoi_volume_A3": 13.3, "from_the_nearest_Ru_site_A": 0.03, "Bader_charge_e": 0.92}, "over_the_lowest_form_eV": {"r²SCAN+rVV10": 0.05}}], "lowest_form_over_the_lowest_state_of_Mo_here_eV": {"r²SCAN+rVV10": 0.0, "rev-vdW-DF2": 0.0, "RPBE+D4": 0.0}}, {"defect": "Mo in place of Ru, with one Ru vacancy", "searched": {"PET-MAD": {"starts": 240, "forms": 209, "paths": 224}, "r²SCAN+rVV10": {"forms": 69, "paths": 16, "further_tops_looked_at": 21}}, "forms": [{"form": "A", "Mo": {"height_A": -3.23, "neighbours_A": {"Ru": [2.56, 2.58, 2.6, 2.67, 2.67, 2.68, 2.7, 2.7, 2.71, 2.72, 2.72, 2.73]}, "next_atom_beyond_those_A": 3.69, "Voronoi_volume_A3": 13.4, "from_the_nearest_Ru_site_A": 0.04, "Bader_charge_e": 0.91}, "emptiest_Ru_site_before_it_was_emptied": {"height_A": -1.18, "neighbours_A": {"C": [2.34, 2.4, 2.82, 2.95], "Ru": [2.6, 2.61, 2.62, 2.68, 2.69, 2.69, 2.7, 2.7, 2.74]}, "next_atom_beyond_those_A": 3.08, "Voronoi_volume_A3": 13.1}, "nearest_atom_to_that_site_now_A": 2.47, "Mo_to_that_A": 4.58, "over_the_lowest_form_eV": {"r²SCAN+rVV10": 0.0}}, {"form": "B", "Mo": {"height_A": -3.25, "neighbours_A": {"Ru": [2.57, 2.57, 2.6, 2.66, 2.66, 2.67, 2.69, 2.71, 2.72, 2.72, 2.72, 2.75]}, "next_atom_beyond_those_A": 3.7, "Voronoi_volume_A3": 13.4, "from_the_nearest_Ru_site_A": 0.03, "Bader_charge_e": 0.91}, "emptiest_Ru_site_before_it_was_emptied": {"height_A": -1.18, "neighbours_A": {"C": [2.34, 2.4, 2.82, 2.95], "Ru": [2.6, 2.61, 2.62, 2.68, 2.69, 2.69, 2.7, 2.7, 2.74]}, "next_atom_beyond_those_A": 3.08, "Voronoi_volume_A3": 13.1}, "nearest_atom_to_that_site_now_A": 2.49, "Mo_to_that_A": 4.61, "over_the_lowest_form_eV": {"r²SCAN+rVV10": 0.01}}, {"form": "C", "Mo": {"height_A": -3.24, "neighbours_A": {"Ru": [2.55, 2.6, 2.62, 2.66, 2.66, 2.67, 2.7, 2.71, 2.71, 2.71, 2.72, 2.73]}, "next_atom_beyond_those_A": 3.66, "Voronoi_volume_A3": 13.4, "from_the_nearest_Ru_site_A": 0.03, "Bader_charge_e": 0.91}, "emptiest_Ru_site_before_it_was_emptied": {"height_A": -1.24, "neighbours_A": {"C": [2.28, 2.53, 2.84, 2.93], "Ru": [2.56, 2.58, 2.58, 2.68, 2.69, 2.7, 2.7, 2.7, 2.74]}, "next_atom_beyond_those_A": 3.08, "Voronoi_volume_A3": 13.1}, "nearest_atom_to_that_site_now_A": 2.48, "Mo_to_that_A": 4.58, "over_the_lowest_form_eV": {"r²SCAN+rVV10": 0.01}}, {"form": "D", "Mo": {"height_A": -1.27, "neighbours_A": {"C": [2.29, 2.69, 2.71, 2.73], "Ru": [2.52, 2.54, 2.57, 2.67, 2.68, 2.74, 2.74, 2.76]}, "next_atom_beyond_those_A": 3.38, "Voronoi_volume_A3": 14.1, "from_the_nearest_Ru_site_A": 0.07, "Bader_charge_e": 0.85}, "emptiest_Ru_site_before_it_was_emptied": {"height_A": -1.18, "neighbours_A": {"C": [2.34, 2.4, 2.82, 2.95], "Ru": [2.6, 2.61, 2.62, 2.68, 2.69, 2.69, 2.7, 2.7, 2.74]}, "next_atom_beyond_those_A": 3.08, "Voronoi_volume_A3": 13.1}, "nearest_atom_to_that_site_now_A": 2.49, "Mo_to_that_A": 2.62, "over_the_lowest_form_eV": {"r²SCAN+rVV10": 0.19}}, {"form": "E", "Mo": {"height_A": -1.21, "neighbours_A": {"C": [2.49, 2.58, 2.84, 3.06], "Ru": [2.55, 2.57, 2.61, 2.64, 2.7, 2.73, 2.75, 2.77]}, "next_atom_beyond_those_A": 3.16, "Voronoi_volume_A3": 14.7, "from_the_nearest_Ru_site_A": 0.1, "Bader_charge_e": 0.82}, "emptiest_Ru_site_before_it_was_emptied": {"height_A": -1.22, "neighbours_A": {"C": [2.42, 2.67, 2.86, 3.04, 3.11], "Ru": [2.57, 2.57, 2.59, 2.69, 2.69, 2.7, 2.7, 2.7, 2.7]}, "next_atom_beyond_those_A": 3.38, "Voronoi_volume_A3": 13.5}, "nearest_atom_to_that_site_now_A": 2.53, "Mo_to_that_A": 2.6, "over_the_lowest_form_eV": {"r²SCAN+rVV10": 0.28}}, {"form": "F", "Mo": {"height_A": -1.23, "neighbours_A": {"C": [2.49, 2.51, 2.92, 2.97, 3.12], "Ru": [2.53, 2.58, 2.59, 2.65, 2.68, 2.72, 2.74, 2.83]}, "next_atom_beyond_those_A": 3.15, "Voronoi_volume_A3": 14.5, "from_the_nearest_Ru_site_A": 0.08, "Bader_charge_e": 0.83}, "emptiest_Ru_site_before_it_was_emptied": {"height_A": -1.27, "neighbours_A": {"C": [2.22, 2.72, 2.72, 2.72], "Ru": [2.55, 2.55, 2.55, 2.69, 2.69, 2.69, 2.7, 2.7, 2.7]}, "next_atom_beyond_those_A": 3.41, "Voronoi_volume_A3": 12.8}, "nearest_atom_to_that_site_now_A": 2.36, "Mo_to_that_A": 2.62, "over_the_lowest_form_eV": {"r²SCAN+rVV10": 0.33}}], "lowest_form_over_the_lowest_state_of_Mo_here_eV": {"r²SCAN+rVV10": 1.21, "rev-vdW-DF2": 1.18, "RPBE+D4": 1.31}, "main_hops": [{"hop": 1, "between_forms": ["one that isn't listed", "one that isn't listed"], "atoms_that_move_A": [["Ru", 2.65]], "Ru_at_the_top": {"height_A": -1.02, "neighbours_A": {"C": [2.27, 2.35, 2.64], "Ru": [2.34, 2.5, 2.56, 2.86]}, "next_atom_beyond_those_A": 2.89, "Voronoi_volume_A3": 16.3, "Bader_charge_e": 0.22, "moment_muB": 0.8}, "top_over_the_lowest_form_eV": {"r²SCAN+rVV10": 2.21}}, {"hop": 2, "between_forms": ["F", "D"], "atoms_that_move_A": [["Mo", 2.55]], "Mo_at_the_top": {"height_A": -0.94, "neighbours_A": {"C": [2.38, 2.4, 2.49, 2.56, 2.67, 2.76], "Ru": [2.42, 2.49, 2.54]}, "next_atom_beyond_those_A": 3.02, "Voronoi_volume_A3": 15.9, "Bader_charge_e": 0.91}, "top_over_its_two_ends_eV": {"r²SCAN+rVV10": [1.88, 2.02]}, "top_over_the_lowest_form_eV": {"r²SCAN+rVV10": 2.21}}, {"hop": 3, "between_forms": ["one that isn't listed", "one that isn't listed"], "atoms_that_move_A": [["Ru", 2.65]], "Ru_at_the_top": {"height_A": -1.06, "neighbours_A": {"Ru": [2.36, 2.46, 2.54, 2.86, 2.87], "C": [2.36, 2.5, 2.78]}, "next_atom_beyond_those_A": 3.02, "Voronoi_volume_A3": 16.8, "Bader_charge_e": 0.18, "moment_muB": 1.01}, "top_over_the_lowest_form_eV": {"r²SCAN+rVV10": 2.26}}, {"hop": 4, "between_forms": ["F", "E"], "atoms_that_move_A": [["Ru", 2.64]], "Ru_at_the_top": {"height_A": -0.98, "neighbours_A": {"C": [2.17, 2.25, 2.53], "Mo": [2.3], "Ru": [2.49, 2.56]}, "next_atom_beyond_those_A": 2.82, "Voronoi_volume_A3": 15.7, "Bader_charge_e": 0.14}, "top_over_its_two_ends_eV": {"r²SCAN+rVV10": [1.95, 2.0]}, "top_over_the_lowest_form_eV": {"r²SCAN+rVV10": 2.28}}], "lowest_route_along_[2-1-10]": {"hops_in_a_repeat": 28, "repeat_A": {"[2-1-10]": 9.44, "[01-10]": 2.34}, "highest_hop": 4, "migration_barrier_eV": {"r²SCAN+rVV10": 2.28, "rev-vdW-DF2": 2.14, "RPBE+D4": 2.41}}, "lowest_route_along_[01-10]": {"hops_in_a_repeat": 28, "repeat_A": {"[2-1-10]": 9.44, "[01-10]": 2.34}, "highest_hop": 4, "migration_barrier_eV": {"r²SCAN+rVV10": 2.28, "rev-vdW-DF2": 2.14, "RPBE+D4": 2.41}}}, {"defect": "Mo as an interstitial, or on a site beside an interstitial Ru atom", "not_calculated": "The learned potential put this defect's forms, and any routes that it found, over 1 eV above another's."}], "result": {"in the perfect crystal": {"carried_in_r²SCAN+rVV10_by": "Mo in place of Ru, with one Ru vacancy", "activation_energy_eV": {"r²SCAN+rVV10": 5.48, "rev-vdW-DF2": 5.24, "RPBE+D4": 5.69}}, "along [2-1-10]": {"carried_in_r²SCAN+rVV10_by": "Mo in place of Ru, with one Ru vacancy", "activation_energy_eV": {"r²SCAN+rVV10": 3.49, "rev-vdW-DF2": 3.32, "RPBE+D4": 3.73}}, "along [01-10]": {"carried_in_r²SCAN+rVV10_by": "Mo in place of Ru, with one Ru vacancy", "activation_energy_eV": {"r²SCAN+rVV10": 3.49, "rev-vdW-DF2": 3.32, "RPBE+D4": 3.73}}, "segregation_energy_eV_negative_if_bound": {"r²SCAN+rVV10": -0.37, "rev-vdW-DF2": -0.34, "RPBE+D4": -0.33}, "easiest_top_over_the_lowest_state_in_the_perfect_crystal_eV": {"r²SCAN+rVV10": 3.12, "rev-vdW-DF2": 2.98, "RPBE+D4": 3.39}, "easiest_direction_less_the_perfect_crystal_eV": {"r²SCAN+rVV10": -1.98, "rev-vdW-DF2": -1.92, "RPBE+D4": -1.96}, "agreement": "The methods agree on the sign. In r²SCAN+rVV10, rev-vdW-DF2 and RPBE+D4 the activation energy is lower along the interface. They span 0.06 eV, or 3% of the largest.", "with_the_segregation_energy_counted": {"about": "That difference plus the segregation energy is the change in the activation energy of the flux of Mo, while it's dilute and in equilibrium with the perfect crystal. A strongly bound one soon fills its sites, and then gains less.", "easiest_direction_less_the_perfect_crystal_eV": {"r²SCAN+rVV10": -2.36, "rev-vdW-DF2": -2.26, "RPBE+D4": -2.29}, "agreement": "The methods agree on the sign. In r²SCAN+rVV10, rev-vdW-DF2 and RPBE+D4 that flux has a lower activation energy along the interface. They span 0.10 eV, or 4% of the largest."}, "log10_rates": {"about": "The common logarithm of (kT/h) exp(−E/kT), per second, with that activation energy as E. The prefactor is assumed, and entropies and correlation are left out, so it may be off by a few powers of ten.", "at_100_C": {"easiest direction": {"r²SCAN+rVV10": -34.2, "rev-vdW-DF2": -31.9, "RPBE+D4": -37.5, "spread": 5.6}, "perfect crystal": {"r²SCAN+rVV10": -61.1, "rev-vdW-DF2": -57.9, "RPBE+D4": -64.0, "spread": 6.1}}, "at_400_C": {"easiest direction": {"r²SCAN+rVV10": -13.0, "rev-vdW-DF2": -11.7, "RPBE+D4": -14.8, "spread": 3.1}, "perfect crystal": {"r²SCAN+rVV10": -27.9, "rev-vdW-DF2": -26.1, "RPBE+D4": -29.5, "spread": 3.4}}}}, "structures": {"of": "Mo in place of Ru, with one Ru vacancy, at the interface, relaxed in r²SCAN+rVV10", "cell_A": [[9.4387, 2.3355, 0.0], [-6.7419, 7.0064, 0.0], [-5.3935, 1.557, 21.6788]], "interface_at_z_A": 10.84, "symbols": "C C C C C C C C C C C C C C C C C C C C C C C C C C C C C C C C Ru Ru Ru Ru Ru Ru Ru Ru Ru Ru Ru Ru Ru C C C C C C C C C C C C C C C C C C C C C C C C C C C C C C C C Ru Ru Ru Ru Ru Ru Ru Ru Ru Ru Ru Ru Ru Ru Ru Ru Ru Ru Ru Ru Ru Ru Ru Ru Ru Ru Ru Ru Ru Ru Ru Ru Ru Ru Ru Ru Ru Ru Ru Ru Ru Ru Ru Ru Ru Ru Ru Ru Ru Ru Ru Ru Ru Ru Ru Ru Ru Ru Ru Ru Ru Ru Ru Ru Ru Ru Ru Ru Ru Ru Ru Ru Ru Ru Ru Ru Mo", "lowest_form_A": [[-4.4, 7.6, 15.32], [-3.39, 8.57, 15.37], [-2.72, 5.85, 15.49], [-1.71, 6.82, 15.56], [-2.05, 8.18, 15.49], [-1.03, 9.15, 15.47], [-1.03, 4.09, 15.49], [-0.02, 5.06, 15.56], [-0.36, 6.43, 15.62], [0.66, 7.4, 15.56], [0.32, 8.76, 15.49], [-8.11, 7.4, 15.37], [0.65, 2.34, 15.32], [1.66, 3.31, 15.37], [1.33, 4.67, 15.49], [2.34, 5.65, 15.47], [2.0, 7.01, 15.49], [-6.42, 5.65, 15.37], [-6.76, 7.01, 15.32], [-5.75, 7.98, 15.28], [3.01, 2.92, 15.36], [4.02, 3.9, 15.39], [3.69, 5.26, 15.4], [-4.74, 3.9, 15.39], [-5.08, 5.26, 15.36], [-4.07, 6.24, 15.37], [5.37, 3.51, 15.4], [-3.05, 2.14, 15.39], [-3.39, 3.51, 15.4], [-2.38, 4.48, 15.47], [-1.71, 1.75, 15.36], [-0.7, 2.73, 15.37], [3.69, 4.09, 18.67], [-7.1, 4.09, 18.67], [-8.45, 6.44, 18.67], [-3.05, 1.76, 18.67], [-4.41, 4.09, 18.67], [-5.76, 6.43, 18.68], [-7.1, 8.77, 18.68], [-1.71, 4.09, 18.67], [-3.06, 6.42, 18.67], [-4.4, 8.76, 18.68], [1.0, 4.09, 18.67], [-0.36, 6.43, 18.65], [-1.71, 8.77, 18.67], [-4.38, 7.59, 11.85], [-3.04, 7.2, 12.12], [-2.7, 5.84, 12.22], [-1.36, 5.45, 12.44], [-2.04, 8.18, 12.22], [-0.7, 7.79, 12.43], [-1.02, 4.1, 12.27], [0.32, 3.72, 12.21], [-0.36, 6.43, 12.55], [0.99, 6.05, 12.45], [0.31, 8.76, 12.26], [-7.79, 6.04, 12.2], [0.66, 2.37, 11.87], [-4.72, 8.97, 11.87], [1.33, 4.69, 12.27], [2.66, 4.3, 11.98], [1.98, 7.02, 12.24], [-6.11, 4.3, 11.94], [-6.78, 7.01, 11.88], [-5.41, 6.63, 11.84], [3.02, 2.92, 12.0], [-2.39, 9.54, 12.07], [3.67, 5.26, 11.89], [-4.4, 2.54, 11.81], [-5.08, 5.26, 11.86], [-3.7, 4.88, 11.95], [5.36, 3.49, 11.9], [-9.47, 7.76, 11.93], [-3.38, 3.52, 11.92], [-2.02, 3.13, 12.0], [-1.71, 1.76, 11.87], [-7.1, 8.38, 11.84], [2.34, 4.87, 20.72], [0.99, 7.21, 20.71], [-9.8, 7.21, 20.71], [-4.4, 2.54, 20.72], [-5.76, 4.87, 20.72], [-7.1, 7.21, 20.72], [-1.71, 2.54, 20.71], [-3.06, 4.87, 20.71], [-4.4, 7.21, 20.71], [-5.75, 9.54, 20.72], [-0.36, 4.87, 20.7], [-1.71, 7.21, 20.71], [-3.05, 9.54, 20.71], [-0.36, 0.2, 1.18], [-1.71, 2.54, 1.17], [-3.06, 4.87, 1.17], [-4.4, 7.21, 1.16], [0.99, 2.54, 1.17], [-0.36, 4.88, 1.17], [-1.71, 7.21, 1.16], [3.68, 2.54, 1.18], [2.34, 4.87, 1.16], [0.99, 7.21, 1.17], [6.38, 2.54, 1.17], [5.03, 4.87, 1.16], [3.69, 7.2, 1.17], [7.73, 3.32, 3.31], [-3.06, 3.32, 3.3], [-4.41, 5.65, 3.3], [0.99, 0.99, 3.31], [-0.36, 3.32, 3.3], [-1.71, 5.65, 3.3], [-3.06, 7.99, 3.3], [2.33, 3.32, 3.3], [0.99, 5.65, 3.3], [-0.36, 7.98, 3.31], [5.03, 3.32, 3.29], [3.68, 5.65, 3.32], [2.34, 7.98, 3.3], [-7.1, 7.2, 5.44], [-1.71, 2.54, 5.44], [-3.07, 4.87, 5.44], [-4.4, 7.21, 5.43], [0.98, 2.54, 5.43], [-0.36, 4.87, 5.44], [-1.71, 7.21, 5.43], [3.68, 2.54, 5.45], [2.34, 4.86, 5.44], [0.99, 7.22, 5.44], [6.37, 2.53, 5.43], [5.04, 4.86, 5.44], [3.68, 7.21, 5.45], [-3.06, 3.32, 7.57], [-4.41, 5.66, 7.56], [-5.74, 8.0, 7.56], [-0.35, 3.33, 7.57], [-1.73, 5.65, 7.57], [-3.05, 8.03, 7.56], [2.36, 3.29, 7.57], [0.98, 5.66, 7.58], [-0.37, 7.98, 7.6], [4.99, 3.3, 7.58], [3.68, 5.65, 7.58], [2.33, 7.97, 7.56], [-7.09, 7.19, 9.62], [-1.7, 2.56, 9.66], [-3.08, 4.87, 9.62], [-4.38, 7.24, 9.59], [0.97, 2.55, 9.62], [-0.39, 4.91, 9.59], [-1.74, 7.24, 9.6], [2.34, 4.83, 9.62], [1.01, 7.18, 9.6], [-0.38, 9.54, 9.65], [5.02, 4.85, 9.59], [-5.75, 4.87, 9.66], [-1.72, 0.98, 7.6]], "top_of_the_easiest_route_A": [[-4.4, 7.6, 15.32], [-3.39, 8.57, 15.37], [-2.72, 5.85, 15.49], [-1.71, 6.82, 15.56], [-2.05, 8.18, 15.49], [-1.03, 9.15, 15.47], [-1.03, 4.09, 15.49], [-0.02, 5.06, 15.56], [-0.36, 6.43, 15.62], [0.66, 7.4, 15.56], [0.32, 8.76, 15.49], [-8.11, 7.4, 15.37], [0.65, 2.34, 15.32], [1.66, 3.31, 15.37], [1.33, 4.67, 15.49], [2.34, 5.65, 15.47], [2.0, 7.01, 15.49], [-6.42, 5.65, 15.37], [-6.76, 7.01, 15.32], [-5.75, 7.98, 15.28], [3.01, 2.92, 15.36], [4.02, 3.9, 15.39], [3.69, 5.26, 15.4], [-4.74, 3.9, 15.39], [-5.08, 5.26, 15.36], [-4.07, 6.24, 15.37], [5.37, 3.51, 15.4], [-3.05, 2.14, 15.39], [-3.39, 3.51, 15.4], [-2.38, 4.48, 15.47], [-1.71, 1.75, 15.36], [-0.7, 2.73, 15.37], [3.69, 4.09, 18.67], [-7.1, 4.09, 18.67], [-8.45, 6.44, 18.67], [-3.05, 1.76, 18.67], [-4.41, 4.09, 18.67], [-5.76, 6.43, 18.68], [-7.1, 8.77, 18.68], [-1.71, 4.09, 18.67], [-3.06, 6.42, 18.67], [-4.4, 8.76, 18.68], [1.0, 4.09, 18.67], [-0.36, 6.43, 18.65], [-1.71, 8.77, 18.67], [-4.4, 7.57, 11.84], [-3.06, 7.18, 12.14], [-2.72, 5.83, 12.23], [-1.38, 5.45, 12.45], [-2.06, 8.15, 12.19], [-0.72, 7.78, 12.41], [-1.03, 4.1, 12.33], [0.32, 3.71, 12.25], [-0.37, 6.42, 12.53], [0.98, 6.04, 12.4], [0.29, 8.76, 12.3], [-7.82, 6.03, 12.12], [0.64, 2.36, 11.9], [-4.76, 8.95, 11.82], [1.32, 4.68, 12.25], [2.64, 4.3, 11.86], [1.96, 7.01, 12.13], [-6.13, 4.29, 11.82], [-6.81, 7.0, 11.84], [-5.44, 6.62, 11.81], [3.01, 2.91, 11.82], [-2.4, 9.51, 11.94], [3.65, 5.26, 11.69], [-4.4, 2.52, 11.65], [-5.1, 5.25, 11.8], [-3.72, 4.87, 11.91], [5.36, 3.5, 11.97], [-9.48, 7.78, 12.13], [-3.38, 3.51, 11.86], [-2.04, 3.13, 12.1], [-1.72, 1.76, 12.09], [-7.13, 8.38, 11.93], [2.33, 4.87, 20.71], [0.98, 7.2, 20.71], [-9.8, 7.21, 20.72], [-4.41, 2.53, 20.72], [-5.76, 4.87, 20.72], [-7.11, 7.2, 20.72], [-1.72, 2.54, 20.72], [-3.06, 4.87, 20.72], [-4.41, 7.2, 20.72], [-5.76, 9.54, 20.71], [-0.36, 4.87, 20.7], [-1.71, 7.2, 20.7], [-3.06, 9.54, 20.72], [-0.38, 0.2, 1.17], [-1.72, 2.53, 1.17], [-3.07, 4.87, 1.17], [-4.42, 7.2, 1.17], [0.97, 2.53, 1.17], [-0.38, 4.87, 1.17], [-1.72, 7.21, 1.17], [3.67, 2.54, 1.16], [2.33, 4.87, 1.16], [0.98, 7.2, 1.16], [6.37, 2.54, 1.18], [5.02, 4.87, 1.17], [3.67, 7.2, 1.17], [7.7, 3.31, 3.32], [-3.08, 3.31, 3.32], [-4.43, 5.64, 3.32], [0.97, 0.97, 3.3], [-0.39, 3.31, 3.3], [-1.73, 5.64, 3.3], [-3.08, 7.97, 3.3], [2.31, 3.31, 3.3], [0.97, 5.65, 3.3], [-0.38, 7.98, 3.29], [5.01, 3.31, 3.3], [3.67, 5.64, 3.29], [2.32, 7.98, 3.31], [-7.14, 7.2, 5.44], [-1.74, 2.53, 5.46], [-3.08, 4.86, 5.44], [-4.43, 7.19, 5.44], [0.96, 2.53, 5.43], [-0.39, 4.87, 5.43], [-1.73, 7.2, 5.44], [3.64, 2.52, 5.4], [2.32, 4.86, 5.43], [0.96, 7.21, 5.44], [6.34, 2.53, 5.45], [5.0, 4.85, 5.45], [3.66, 7.19, 5.44], [-1.78, 0.96, 7.59], [-3.11, 3.28, 7.61], [-4.43, 5.64, 7.56], [-5.79, 7.98, 7.54], [-0.39, 3.3, 7.56], [-1.72, 5.63, 7.58], [-3.08, 7.97, 7.55], [2.3, 3.32, 7.55], [0.96, 5.64, 7.55], [-0.38, 8.01, 7.58], [5.0, 3.31, 7.53], [3.69, 5.63, 7.56], [2.3, 7.97, 7.55], [-7.1, 7.16, 9.59], [-3.08, 4.92, 9.64], [-4.46, 7.22, 9.59], [0.94, 2.5, 9.61], [-0.36, 4.89, 9.58], [-1.73, 7.21, 9.59], [3.56, 2.5, 9.6], [2.32, 4.84, 9.6], [0.98, 7.17, 9.6], [-0.95, 10.74, 9.86], [-5.78, 4.83, 9.62], [-1.7, 2.61, 9.76]]}, "notes_on_the_results": {"doubts": ["For Mo on a site, at the interface: in RPBE+D4, the program warns that its dispersion energy in the cell without the defect may not compare with other structures'.", "For Mo on a site, at the interface: in RPBE+D4, the program warns that its dispersion energy at its lowest form may not compare with other structures'.", "For Mo in place of Ru, with one Ru vacancy, at the interface: in RPBE+D4, the program warns that its dispersion energy in the cell without the defect may not compare with other structures'.", "For Mo in place of Ru, with one Ru vacancy, at the interface: in RPBE+D4, the program warns that its dispersion energy at its lowest form may not compare with other structures'.", "For Mo in place of Ru, with one Ru vacancy, at the interface: in RPBE+D4, the program warns that its dispersion energy at its highest point along [2-1-10] may not compare with other structures'.", "For Mo in place of Ru, with one Ru vacancy, at the interface: in RPBE+D4, the program warns that its dispersion energy at its highest point along [01-10] may not compare with other structures'."]}, "run_times": ["r²SCAN+rVV10 stresses of the perfect crystal, for its lattice, in the DFT code (2 atoms): 25 s on 16 vCPUs (AMD EPYC).", "search for forms and paths on the learned potential PET-MAD, 20 runs (95 to 155 atoms): 2 to 2,383 s each on 8 vCPUs (AMD EPYC, Intel Xeon).", "search for forms and paths on the learned potential PET-MAD, 2 runs (154 to 156 atoms): 1,845 to 5,973 s each on 16 vCPUs (AMD EPYC).", "force constants on the learned potential PET-MAD, from which DFT's optimiser starts, 20 runs (154 to 155 atoms): 66 to 727 s each on 8 vCPUs (AMD EPYC, Intel Xeon).", "r²SCAN+rVV10 relaxations of forms, paths and saddles in the DFT code, 21 runs (154 to 155 atoms): 20 to 275 s each on one H100.", "r²SCAN+rVV10 single point, with a search for lower electronic states, in the DFT code, 12 runs (154 to 155 atoms): 60 to 80 s each on one H100.", "rev-vdW-DF2 stresses of the perfect crystal, for its lattice, in the DFT code (2 atoms): 16 s on 16 vCPUs (AMD EPYC).", "rev-vdW-DF2 single point, with a search for lower electronic states, in the DFT code, 7 runs (154 to 155 atoms): 24 to 50 s each on one H100.", "RPBE+D4 stresses of the perfect crystal, for its lattice, in the DFT code (2 atoms): 14 s on 16 vCPUs (AMD EPYC).", "RPBE+D4 single point, with a search for lower electronic states, in the DFT code, 6 runs (154 to 155 atoms): 24 to 38 s each on one H100.", "r²SCAN+rVV10 single point, with a search for lower electronic states, in the DFT code (155 atoms): 83 s on one H200.", "RPBE+D4 single point, with a search for lower electronic states, in the DFT code (155 atoms): 35 s on one H200.", "r²SCAN+rVV10 relaxations of forms, paths and saddles in the DFT code, 18 runs (95 to 96 atoms): 237 to 1,065 s each on 8 vCPUs (AMD EPYC 9755).", "r²SCAN+rVV10 single point, with a search for lower electronic states, in the DFT code, 10 runs (95 to 96 atoms): 656 to 1,328 s each on 8 vCPUs (AMD EPYC, AMD EPYC 9755).", "rev-vdW-DF2 single point, with a search for lower electronic states, in the DFT code, 6 runs (95 to 96 atoms): 323 to 694 s each on 8 vCPUs (AMD EPYC, AMD EPYC 9755).", "RPBE+D4 single point, with a search for lower electronic states, in the DFT code, 6 runs (95 to 96 atoms): 285 to 575 s each on 8 vCPUs (AMD EPYC, AMD EPYC 9755)."]}